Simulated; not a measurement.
{"formula": "CaPS4", "space_group": "P-1", "property": "one free layer's structure and bands, and the energy to peel it off the crystal", "method": {"name": "r²SCAN+rVV10, with HSE06 for the gap that is marked so", "program": "dft", "known_error": "In our tests its exfoliation energies lay within the wide scatter of measurements for three crystals and 35% under the one measurement for a fourth, the gaps of 11 monolayers were on average a fifth narrower than tunnelling spectra give on a substrate (which itself narrows them), and the ionisation energies of three dichalcogenides were within 0.15 eV of the usual values on a substrate, so that with the narrow gaps their affinities came out 0.4 to 0.6 eV too large, while wide-gap BN's ionisation energy was 1.5 eV too small. Those tests were all without HSE06."}, "notes": ["Here k is in the reciprocal vectors of the layer's cell.", "The layer's values leave out spin–orbit coupling.", "The shortest contact between the crystal's layers is S–S.", "The layer was relaxed with about 14 Å of vacuum between its images, keeping its symmetry, and wasn't tested for distortions or unstable vibrations. Its cell is converged to about 0.3% by its stress, with any steps made between relaxations in fixed cells.", "The space group and the ground state are the bulk crystal's, as are the sizes of the errors in the later notes, though their warnings about the method hold for the layer too.", "The remaining notes are on the crystal's structure and ground state.", "The gap in r²SCAN+rVV10 is typically 20 to 30% too narrow, by our tests."], "caution": "Some of these results are doubtful; see the notes after them.", "structure": {"free_layer": {"layer_group_in_its_standard_setting": "p-1", "cell": {"a": 6.909, "b": 7.297, "gamma": 96.21}, "columns": ["element", "x", "y", "height_Å"], "atoms": [["Ca", 0.766, 0.6605, -0.33], ["Ca", 0.234, 0.3395, 0.33], ["P", 0.229, 0.7671, -0.947], ["P", 0.771, 0.2329, 0.947], ["S", 0.0245, 0.8322, -2.193], ["S", 0.4021, 0.5831, -1.687], ["S", 0.8616, 0.3014, -0.932], ["S", 0.4145, 0.027, -0.832], ["S", 0.5855, 0.973, 0.832], ["S", 0.1384, 0.6986, 0.932], ["S", 0.5979, 0.4169, 1.687], ["S", 0.9755, 0.1678, 2.193]], "relaxed_in": "r²SCAN+rVV10"}, "bulk_crystal": {"cell": {"a": 6.355, "b": 6.76, "c": 7.559, "alpha": 95.67, "beta": 90.94, "gamma": 112.09}, "sites": [["Ca", "2i", 0.017, 0.2413, 0.3441], ["P", "2i", 0.1547, 0.824, 0.2344], ["S", "2i", 0.1424, 0.6367, 0.9807], ["S", "2i", 0.166, 0.2133, 0.7016], ["S", "2i", 0.2917, 0.6925, 0.4119], ["S", "2i", 0.3504, 0.1186, 0.1847]], "relaxed_in": "r²SCAN+rVV10", "starting_structure": "a calculated one from the Alexandria database"}}, "values": {"exfoliation_energy_meV_per_Å2": 13.6, "exfoliation_energy_meV_per_atom": 57, "layer_band_gap_eV": 2.73, "layer_gap_is_direct": null, "layer_least_direct_gap_eV": 2.77, "layer_least_direct_gap_at": "a point near k = (0.25, −0.19)", "layer_band_gap_hse06_eV": 3.56, "layer_ionisation_energy_eV": 6.69, "layer_electron_affinity_eV": 3.96, "layer_magnetic_order": "none", "layer_thickness_between_outermost_nuclei_Å": 4.39, "layer_strain_when_freed_percent": {"least": -3.6, "greatest": 2.2}, "layer_spacing_in_the_crystal_Å": 5.88, "shortest_contact_between_layers_Å": 3.35}, "ground_state": {"method": "r²SCAN+rVV10", "program": "dft", "energy_above_hull_meV_per_atom": 85, "magnetic_order": "none"}, "notes_on_the_results": {"notes": ["The layer's gap comes out indirect, with its valence top at k = (0.5, 0) and its conduction bottom at a point near k = (0.24, −0.22), but by under 0.1 eV, too little for the method to settle.", "In HSE06, by the DFT code, at the same positions and without spin–orbit coupling, the layer's gap is 3.56 eV, direct or nearly so. The crystal's gap in HSE06 is 3.44 eV.", "The remaining notes are on the crystal's structure and ground state.", "The crystal's relaxation moved far from the starting structure."]}, "run_times": {"this_property": ["r²SCAN+rVV10 single point, 11 runs (12 atoms, 60 k-points): 6 to 10 s each on 16 vCPUs (AMD EPYC), summing to 82 s.", "r²SCAN+rVV10 single point, 2 runs (12 atoms, cell with vacuum): 19 s (12 k-points) and 19 s (16 k-points) on 4 vCPUs (AMD EPYC).", "r²SCAN+rVV10 relaxation in a fixed cell, 7 runs (12 atoms, 12 k-points, cell with vacuum): from 10 s (6 steps) to 19 s (8 steps) on 16 vCPUs (AMD EPYC), summing to 97 s.", "r²SCAN+rVV10 single point with band energies, 3 runs (12 atoms, 16 k-points, cell with vacuum): from 18 s (bands at 52 k-points) to 31 s (bands at 55 k-points) on 16 vCPUs (AMD EPYC), summing to 75 s.", "HSE06 single point with band energies (12 atoms, 9 k-points, bands at 3 k-points, cell with vacuum): 22 s on 32 vCPUs (AMD EPYC).", "HSE06 single point with band energies (12 atoms, 40 k-points, bands at 8 k-points): 29 s on 16 vCPUs (AMD EPYC).", "Together these used 90 vCPU-minutes."]}}